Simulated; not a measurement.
{"formula": "Ca2AgAu4Si3", "space_group": "P-4m2", "property": "electric field gradients and quadrupole couplings", "method": {"name": "r²SCAN", "program": "dft", "known_error": "These runs use's own PAW data, which differ from the ground state's."}, "notes": ["The gradients are for atoms at rest. Vzz is the tensor's principal value of largest size. A coupling is the size of eQVzz/h, for the isotope's tabulated quadrupole moment Q (Stone, IAEA, INDC(NDS)-0833, 2021). A site's number counts its element's sites in the structure's order.", "Spin–orbit coupling is left out, which can move the gradients at and beside Au. In our tests it moved some heavy elements' by next to nothing, and Bi's in Bi₂Se₃ by over half."], "caution": "Some of these results are doubtful; see the notes after them.", "values": {"sites": {"Ca": {"Vzz_1e21_V_per_m2": 0.78, "asymmetry": 0.27, "isotope": "43Ca", "quadrupole_coupling_size_MHz": 0.768, "highest_NQR_line_MHz": 0.163}, "Ag": {"Vzz_1e21_V_per_m2": 5.81, "asymmetry": 0.0}, "Au1": {"Vzz_1e21_V_per_m2": -4.56, "asymmetry": 0.0, "Vzz_axis": "along c", "isotope": "197Au", "quadrupole_coupling_size_MHz": 60.3, "highest_NQR_line_MHz": 30.1}, "Au2": {"Vzz_1e21_V_per_m2": -2.21, "asymmetry": 0.0, "Vzz_axis": "along c", "isotope": "197Au", "quadrupole_coupling_size_MHz": 29.2, "highest_NQR_line_MHz": 14.6}, "Au3": {"Vzz_1e21_V_per_m2": 19.1, "asymmetry": 0.2, "Vzz_axis": "at right angles to c", "isotope": "197Au", "quadrupole_coupling_size_MHz": 253, "highest_NQR_line_MHz": 127}, "Si1": {"Vzz_1e21_V_per_m2": -0.16, "asymmetry": 0.0}, "Si2": {"Vzz_1e21_V_per_m2": -0.56, "asymmetry": 0.96}}}, "structure": {"cell": {"a": 4.329, "c": 10.508}, "sites": [["Ca", "2g", 0, 0.5, 0.2535], ["Ag", "1a", 0, 0, 0], ["Au", "1c", 0.5, 0.5, 0.5], ["Au", "1d", 0, 0, 0.5], ["Au", "2g", 0, 0.5, 0.8532], ["Si", "1b", 0.5, 0.5, 0], ["Si", "2g", 0, 0.5, 0.628]], "relaxed_in": "r²SCAN", "starting_structure": "a calculated one from the Alexandria database"}, "ground_state": {"method": "r²SCAN", "program": "dft", "energy_above_hull_meV_per_atom": 59, "magnetic_order": "none"}, "notes_on_the_results": {"notes": ["At Au2, a coarser mesh of k-points changes the gradient by 18%.", "By Löwdin's projections in the DFT code, Au1's d orbitals hold 9.58 electrons, and dxy + dx²−y² − (dxz + dyz)/2 − dz² is +0.01, with z along the axis of Vzz; Au2's d orbitals hold 9.58 electrons, and dxy + dx²−y² − (dxz + dyz)/2 − dz² is +0.02, with z along the axis of Vzz; Au3's d orbitals hold 9.60 electrons, and dxy + dx²−y² − (dxz + dyz)/2 − dz² is −0.07, with z along the axis of Vzz. These counts move charge from anions to cations, so they compare only between sites with like neighbours, and to about 0.03 electron. A positive imbalance makes Vzz more positive, but uneven p orbitals, which aren't counted, often outweigh it.", "The gradient at Au1, Au2 and Au3 is less sure than the known error says. Those of linear gold(I) were 11 to 38% too small, and those of square-planar gold(III) up to 1.9 mm/s off, most of all where the measured one is near zero.", "At Ca, Ag, Si1 and Si2, a coarser mesh of k-points may change the gradient by up to a quarter, or by 0.04 × 10²¹ V/m² where it is small.", "Where the asymmetry is near 1, Vzz's sign and axis say little."]}, "run_times": {"this_property": ["r²SCAN single point with electric field gradients (10 atoms, 1,960 k-points): 2.8 min on 4 vCPUs (Intel Xeon).", "r²SCAN single point with electric field gradients on a coarser k-mesh as a check (10 atoms, 968 k-points): 61 s on 4 vCPUs (Intel Xeon).", "r²SCAN single point (10 atoms, 432 k-points): 33 s on 4 vCPUs (AMD EPYC).", "Together these used 18 vCPU-minutes."]}}